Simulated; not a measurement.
{"formula": "MgW2O6", "space_group": "Pmn2_1", "property": "surface energy and band edges", "of": {"face": "(2 1 0)", "termination": "O, with O at 0.10 Å and W2O at 0.46 Å beneath it as cut"}, "method": {"name": "r²SCAN+U (U = 3 eV on W) on a slab, with HSE06 for the band edges that are marked so", "program": "dft", "known_error": "Magnets with a gap are untested, and on ten faces of other crystals ionisation energies were on average 0.8 eV too low in r²SCAN and 0.4 eV off in HSE06, and up to 1.7 and 1.1 too low. No slab in those tests had a U."}, "notes": ["Those differ slightly, which adds to the error of any difference between the runs, and can by itself fail a check.", "The slab was started in the crystal's magnetic order, and no other was tried at the face.", "The moments are sizes, for each element's outermost atoms, however deep those lie. Each is within a sphere whose radius is about 0.4 of its atom's shortest bond, so a change in that bond at the face changes the value by that alone.", "The cut breaks 11.9 W–O (1.95 to 2.02 Å) and 3.0 Mg–O (2.13 Å) bonds per nm², besides 5.9 Mg–O (2.79 Å) contacts, for the two new faces together.", "The slab is bare and stoichiometric. A learned potential (PET-OMat) chose its cut and starting positions, from which r²SCAN+U relaxed it, with its middle held. A reconstruction may have been missed.", "The remaining notes are on the crystal's structure and ground state.", "The gap in r²SCAN+U may be too narrow, but a U on Mo or W can also open a gap in a crystal that is really a metal.", "The magnetic orders were compared without spin–orbit coupling, which is strong on W, and can change which is lowest.", "r²SCAN+U can choose the wrong magnetic order, or give one to a crystal that really has none.", "A U can give moments to a compound with one d electron that really has none, as it does the metal SrVO₃, and VO₂, whose ions really pair."], "caution": "Some of these results are doubtful; see the notes after them.", "structure": {"cell": {"a": 7.517, "b": 5.439, "c": 5.093}, "sites": [["Mg", "2a", 0, 0.1779, 0], ["W", "4b", 0.2463, 0.7412, 0.0185], ["O", "2a", 0, 0.2707, 0.387], ["O", "2a", 0, 0.7946, 0.1304], ["O", "4b", 0.1824, 0.4463, 0.8584], ["O", "4b", 0.1914, 0.9839, 0.7499]], "relaxed_in": "r²SCAN+U (U = 3 eV on W)", "starting_structure": "a calculated one from the Alexandria database", "slab": {"atoms": 108, "thickness_A": 18.6, "surface_cell": {"a": 5.09, "b": 13.22, "gamma": 90.0}}}, "values": {"surface_energy_J_per_m2": 0.84, "ionisation_energy_eV": 5.67, "electron_affinity_eV": 4.83, "ionisation_energy_hse06_eV": 5.25, "electron_affinity_hse06_eV": 4.82, "gap_at_face_eV": 0.83, "tensile_surface_stress_averaged_over_directions_N_per_m": -0.2, "outer_atoms_move_out_from_slab_middle_A": {"O": 0.81}, "moment_within_spheres_of_topmost_atoms_μB": {"W": 0.34}, "their_moment_within_spheres_in_the_crystal_μB": {"W": 0.4}}, "ground_state": {"method": "r²SCAN+U", "program": "dft", "energy_above_hull_meV_per_atom": 133, "magnetic_order": "antiferromagnetic"}, "notes_on_the_results": {"notes": ["Relaxing forms new W–O bonds of 2.04 Å in place of severed ones.", "It moves O atoms by up to 1.7 Å, so the values are of a face that has rearranged, and may no longer end as it was cut.", "In HSE06 the crystal and the slab may have their open shells in different states, so its band edges are less sure.", "In the slab's middle, the orbitals that have a U started from the crystal's own filling. Near its faces they went on from a thinner slab's, which had started from that too. The free atoms were slightly shaken. Some or all of the outer W ions ended in another filling than the crystal's. The outer ions' other fillings weren't searched, and one may lie lower.", "The values leave out spin–orbit coupling, which takes the crystal's gap from 0.83 to 0.72 eV, and can move both band edges.", "The remaining notes are on the crystal's structure and ground state.", "Against the structure on which the magnetic orders were first compared, the lowest one's relaxation strains the crystal by up to 1.4% and shifts atoms by up to 0.07 Å."]}, "run_times": {"this_property": ["The learned potential PET-OMat, first guess at the structure, which DFT may not use (18 atoms): 12 s on 4 vCPUs (AMD EPYC).", "The learned potential PET-OMat, screening and relaxations of candidate slabs, 4 runs: from 3.6 min (at most 96 atoms, 1 face) to 8.5 min (at most 96 atoms, 13 faces) on 16 vCPUs (AMD EPYC), summing to 20 min.", "r²SCAN+U relaxation in a fixed cell, 11 runs (spin-polarised): from 64 s (18 atoms, 168 k-points, 7 steps) to 7.9 min (72 atoms, 15 k-points, cell with vacuum, 12 steps) on 16 vCPUs (AMD EPYC), summing to 43 min.", "r²SCAN+U single point, 16 runs (spin-polarised): from 23 s (18 atoms, 180 k-points) to 11 min (54 atoms, 110 k-points, cell with vacuum) on 16 vCPUs (AMD EPYC), summing to 33 min.", "r²SCAN+U single point with band energies, 3 runs (spin-polarised): from 14 s (18 atoms, 96 k-points, bands at 1 k-point) to 7.8 min (108 atoms, 18 k-points, bands at 22 k-points, cell with vacuum) on 16 vCPUs (AMD EPYC), summing to 11 min.", "r²SCAN+U single point with band energies (18 atoms, 32 k-points, bands at 1 k-point, spin-polarised): 19 s on 4 vCPUs (AMD EPYC).", "HSE06 single point with band energies (18 atoms, 32 k-points, bands at 3 k-points, spin-polarised): 74 s on 16 vCPUs (AMD EPYC).", "PBEsol+U single point, 2 runs (18 atoms, 18 k-points, spin-polarised): 10 to 11 s each on 4 vCPUs (AMD EPYC).", "PBEsol+U search for the lowest filling of the orbitals (18 atoms, 18 k-points, spin-polarised, light settings): 53 s on 4 vCPUs (AMD EPYC).", "HSE06 single point with band energies (18 atoms, 32 k-points, bands at 3 k-points, spin-polarised): 2.7 min on 16 vCPUs (AMD EPYC).", "HSE06 single point (72 atoms, 8 k-points, spin-polarised, cell with vacuum): 2.8 h on 32 vCPUs (AMD EPYC).", "HSE06 single point (36 atoms, 12 k-points, spin-polarised, cell with vacuum): 62 min on 16 vCPUs (AMD EPYC).", "Together these used 137 vCPU-hours.", "These runs were for 5 cuts of its faces together."]}}